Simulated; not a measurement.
{"formula": "Ti4Ru3Pd", "space_group": "Pmmm", "property": "magnetic moments under pressure", "method": {"name": "r²SCAN, from cells of slightly less and more volume with the shape and atoms relaxed, at 0 K", "program": "dft", "known_error": "In our tests of r²SCAN on three strongly magnetic metals, the net moment's fall with pressure was within 12% of the measured one in two of them, but three times too small in YFe₂, and in 29 crystals whose d ln m/d ln V was 1 or more, another meta-GGA found no magnetic order in half, and typically differed by a factor of two in the rest."}, "caution": "The crystal's structure or ground state is in some doubt; see the notes after the results.", "structure": {"cell": {"a": 3.092, "b": 4.372, "c": 8.695}, "sites": [["Ti", "1a", 0, 0, 0], ["Ti", "1c", 0, 0, 0.5], ["Ti", "2r", 0, 0.5, 0.2425], ["Ru", "1f", 0.5, 0.5, 0], ["Ru", "2s", 0.5, 0, 0.2503], ["Pd", "1h", 0.5, 0.5, 0.5]], "relaxed_in": "r²SCAN", "starting_structure": "a calculated one from the Alexandria database"}, "values": {"log_moment_slope_with_log_volume": 10.7, "hydrostatic_bulk_modulus_GPa": 210}, "ground_state": {"method": "r²SCAN", "program": "dft", "energy_above_hull_meV_per_atom": 54, "magnetic_order": "antiferromagnetic", "kind_of_order_is_decided_in_this_method": false}, "notes_on_the_results": {"notes": ["With 2% less and more volume (steps of 0.02 in ln V), and the shape and atoms relaxed, in the same magnetic order, the pressure changes by +4.37 and −4.01 GPa, which is a bulk modulus of 210 GPa. Each 1% of volume changes a by 0.30%, b by 0.35% and c by 0.35%.", "The integral of the spin density's size, which is 0.08 μB per atom, changes by −23.40% when squeezed and by +19.51% when stretched, so d ln m/d ln V is 10.73.", "The remaining notes are on the crystal's structure and ground state.", "The magnetic order is undecided, since the lowest states are too close to rank with confidence. DFT often gives a metal weak moments that the real one lacks, so this one's may not be real."]}, "run_times": {"this_property": ["r²SCAN relaxation in a fixed cell, 8 runs (16 atoms, 352 k-points, spin-polarised): from 34 s (1 step) to 3.0 min (3 steps) on 16 vCPUs, summing to 13 min."]}}